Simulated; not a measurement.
{"formula": "CaHfRu6B4", "space_group": "Pmmm", "property": "relaxed structure and formation energy", "method": {"name": "r²SCAN", "program": "dft", "known_error": "On alloys and other crystals with few anions or none in our tests, it missed measured formation enthalpies by 0.05 eV per atom and volumes by 1.5% on average. Its competing phases and elements may have used any of our builds. Put on one zero, their energies agreed within 0.13 meV per atom in nine of ten, but about one magnetic run in fifty ended in another state."}, "notes": ["A learned potential took the relaxation's first steps, and DFT finished it. No distortion of lower symmetry was looked for, except any that an order of spins or orbitals brings, so the crystal may be unstable against one.", "The values with spin–orbit coupling rest on a further run, with no atom moved. All the others leave it out.", "The hull is built from a list of measured and predicted phases of these elements, in the same method. Most of those were relaxed by a learned potential and then loosely by DFT, which in a few left the potential's cell as it was.", "In our tests the cohesive energies of 22 transition metals missed by 0.4 eV per atom on average, and a compound carries its elements' errors in proportion.", "The states at the Fermi level are averaged over about 0.1 eV.", "A label such as Ru1 counts that element's sites, in the structure's order.", "Our list of phases has no other structure of this formula, so none was compared."], "structure": {"cell": {"a": 2.975, "b": 5.509, "c": 9.392}, "sites": [["Ca", "1a", 0, 0, 0], ["Hf", "1g", 0, 0.5, 0.5], ["Ru", "1d", 0.5, 0, 0.5], ["Ru", "1f", 0.5, 0.5, 0], ["Ru", "4v", 0.5, 0.2635, 0.2652], ["B", "2q", 0, 0, 0.3286], ["B", "2r", 0, 0.5, 0.1648]], "relaxed_in": "r²SCAN", "before_relaxation": {"source": "a calculated one, made by putting other elements into a structure from the Materials Project or the Crystallography Open Database and relaxing it with the learned potential PET-OMat", "space_group": "Pmmm", "cell": {"a": 2.961, "b": 5.526, "c": 9.529}, "sites": [["Ca", "1a", 0, 0, 0], ["Hf", "1g", 0, 0.5, 0.5], ["Ru", "1d", 0.5, 0, 0.5], ["Ru", "1f", 0.5, 0.5, 0], ["Ru", "4v", 0.5, 0.2614, 0.2633], ["B", "2q", 0, 0, 0.3299], ["B", "2r", 0, 0.5, 0.1644]]}}, "values": {"formation_energy_eV_per_atom": -0.411, "energy_above_hull_meV_per_atom": 65, "cohesive_energy_eV_per_atom": 6.33, "band_gap_eV": 0.0, "states_at_fermi_level_per_eV_per_atom": 0.58, "unenhanced_sommerfeld_coefficient_mJ_per_K2_per_mol_of_atoms": 1.36, "density_g_per_cm3": 9.37, "volume_Å3_per_atom": 12.82, "magnetic_order": "none", "formation_energy_with_spin_orbit_eV_per_atom": -0.41, "band_gap_with_spin_orbit_eV": 0.0, "states_at_fermi_level_with_spin_orbit_per_eV_per_atom": 0.58, "dimensions_of_bonding": 3, "is_polar": false, "nearest_neighbours_Å": {"Ru–B": 2.15, "Hf–Ru": 2.96, "Ca–Ca": 2.97}, "neighbours": {"Ca": "2 Ca at 2.97 Å, 6 B (2 at 3.09 and 4 at 3.16 Å) and 12 Ru (4 at 3.13 and 8 at 3.24 Å)", "Hf": "12 Ru (8 at 2.96 and 4 at 3.13 Å), 2 Hf at 2.97 Å and 6 B (2 at 3.15 and 4 at 3.19 Å)", "Ru1": "4 B at 2.19 Å, 6 Ru (4 at 2.64 and 2 at 2.97 Å) and 4 Hf at 3.13 Å", "Ru2": "4 B at 2.15 Å, 6 Ru (4 at 2.81 and 2 at 2.97 Å) and 4 Ca at 3.13 Å", "Ru3": "4 B (2 at 2.16 and 2 at 2.19 Å), 6 Ru at 2.61 to 2.97 Å, 2 Hf at 2.96 Å and 2 Ca at 3.24 Å", "B1": "6 Ru (4 at 2.16 and 2 at 2.19 Å), 1 Ca at 3.09 Å and 2 Hf at 3.19 Å", "B2": "6 Ru (2 at 2.15 and 4 at 2.19 Å), 1 Hf at 3.15 Å and 2 Ca at 3.16 Å"}, "lowest_mixture_of_other_formulas": [{"formula": "Ca2Ru7B8", "space_group": "P4_2/m", "share_of_atoms": 0.472, "formation_energy_eV_per_atom": -0.455, "structure_is_by_analogy": true}, {"formula": "Hf3Ru5B2", "space_group": "P4/mbm", "share_of_atoms": 0.278, "formation_energy_eV_per_atom": -0.73, "structure_is_by_analogy": true}, {"formula": "CaRu2B2", "space_group": "I4/mmm", "share_of_atoms": 0.139, "formation_energy_eV_per_atom": -0.421, "structure_is_from": "Alexandria"}, {"formula": "Ru", "share_of_atoms": 0.111}], "energy_above_that_mixture_meV_per_atom": 65}, "notes_on_the_results": {"notes": ["The formation energy is relative to fcc Ca, hcp Hf, hcp Ru and α-rhombohedral B.", "No lower state came from starting with parallel or opposed spins. The first, coarse run had moments, which died in the relaxation."]}, "run_times": {"relaxation_and_ground_state": ["r²SCAN single point, 12 runs (12 atoms): from 7 s (210 k-points, light settings) to 1.8 min (210 k-points, spin-polarised, light settings) on 4 vCPUs, summing to 5.5 min.", "r²SCAN single point (24 atoms, 96 k-points, spin-polarised, light settings): 21 s on 16 vCPUs (AMD EPYC).", "r²SCAN relaxation, 3 runs (12 atoms): from 17 s (576 k-points, 3 steps) to 39 s (240 k-points, spin-polarised, 6 steps) on 16 vCPUs, summing to 95 s.", "r²SCAN single point with band energies (12 atoms, 270 k-points, bands at 251 k-points): 11 s on 16 vCPUs (AMD EPYC).", "r²SCAN single point with density of states (12 atoms, 150 k-points, 1,200-point k-mesh for the density of states): 14 s on 16 vCPUs (AMD EPYC).", "r²SCAN+SOC single point with density of states (12 atoms, 150 k-points, 1,200-point k-mesh for the density of states): 44 s on 16 vCPUs (AMD EPYC).", "Together these used 71 vCPU-minutes."]}}